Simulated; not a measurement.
{"formula": "BaGa4O7", "space_group": "Pmn2_1", "property": "lattice thermal conductivity", "of": {"temperature_K": 300}, "method": {"name": "the phonons' Boltzmann equation with three-phonon, four-phonon and isotope scattering, and wave-like tunnelling between branches, on forces from r²SCAN", "program": "The DFT code, phono3py 4.13 and FourPhonon 1.3, with our own scripts for the force constants", "known_error": "In our test of r²SCAN near 300 K on 44 crystals that are bonded in three dimensions, it lay typically 13% above single crystals' measured values and 50% above polycrystals', and one in ten was off by a factor of 2."}, "notes": ["The crystal is taken as perfectly ordered, and any mixing of its elements on one kind of site, as in a solid solution, would usually lower the conductivity, and greatly if their masses differ widely.", "The conductivity is a mean over directions, for the perfect lattice as it is at 0 K, whether or not that survives to this temperature.", "The force constants were fitted to the forces in 70 randomly displaced supercells, with Born charges found by perturbation theory with r²SCAN.", "The strongest bonds set the cubic forces' share, which says little of a loosely held atom.", "The carriers' medians are weighted by the heat that each mode carries, and that of the free path needn't be the product of the other two. These medians follow whichever modes still carry the heat, so more scattering can raise them.", "Branches are counted from the lowest at each wavevector.", "The phonons' mesh has 243 wavevectors, and a listed mode's share of the heat is that of all its equivalent wavevectors together. The modes nearest Γ also stand for the longer waves that the mesh misses, so their shares, and those of the lowest frequencies, depend on the mesh. The four-phonon rates are sampled at random, so the lifetime and share of a mode that is scattered mostly that way can be far off.", "Tunnelling between branches is in the conductivity, and is left out of the shares of the heat and of the medians.", "The grains' walls are taken to scatter every phonon. The values by axis within one grain have the bulk crystal's tunnelling.", "An element's sites are numbered in the order in which the structure lists them.", "Wavevectors q are in the reciprocal axes of the conventional cell.", "The remaining notes are on the crystal's structure and ground state.", "The gap in r²SCAN is typically 20 to 30% too narrow, by our tests."], "structure": {"cell": {"a": 13.109, "b": 5.237, "c": 4.985}, "sites": [["Ba", "2a", 0, 0.1772, 0], ["Ga", "4b", 0.1172, 0.6782, 0.4955], ["Ga", "4b", 0.249, 0.1871, 0.4841], ["O", "2a", 0, 0.8244, 0.3799], ["O", "4b", 0.1265, 0.7232, 0.8597], ["O", "4b", 0.1282, 0.3399, 0.4109], ["O", "4b", 0.2319, 0.8505, 0.3551]], "relaxed_in": "r²SCAN", "starting_structure": "a calculated one from the Alexandria database"}, "values": {"conductivity_W_per_m_K": 1.4, "conductivity_by_axis_W_per_m_K": {"a": 1.2, "b": 1.4, "c": 1.6}, "isotopically_pure_conductivity_W_per_m_K": 1.4, "conductivity_in_100_nm_grains_W_per_m_K": 1.3, "conductivity_by_axis_within_one_100_nm_grain_W_per_m_K": {"a": 1.1, "b": 1.3, "c": 1.5}, "frequency_below_which_heat_is_carried_in_100_nm_grains_cm-1": {"50%": 68, "90%": 339}, "percent_of_heat_by_the_lowest_three_branches_in_100_nm_grains": 39, "lattice_thermal_diffusivity_mm2_per_s": 0.64, "isochoric_heat_capacity_MJ_per_m3_K": 2.2, "heat_carriers": {"median_free_path_nm": 5.3, "median_speed_km_per_s": 1.9, "median_lifetime_ps": 3.3, "percent_of_heat_capacity_that_carries_half_the_heat": 1.8}, "frequency_below_which_heat_is_carried_cm-1": {"50%": 53, "90%": 294}, "percent_of_heat_by_frequency_cm-1": {"0 to 50": 47, "50 to 100": 17, "100 to 150": 6, "150 to 200": 8, "200 to 250": 7, "250 to 300": 5, "300 to 350": 2, "350 to 400": 4, "over 400": 4}, "percent_of_heat_by_branch": {"1": 14, "2": 19, "3": 13, "4": 3, "5": 6, "6": 1, "7 to 72": 45}, "modes_that_carry_the_most_heat": [{"branch": 3, "at": "q = (0, 0, 1/9)", "equivalent_wavevectors": 2, "frequency_cm-1": 37, "speed_km_per_s": 4.6, "lifetime_ps": 12, "percent_of_heat": 4.0}, {"branch": 1, "at": "q = (1/3, 1/9, 0)", "equivalent_wavevectors": 4, "frequency_cm-1": 25, "speed_km_per_s": 2.1, "lifetime_ps": 29, "percent_of_heat": 3.9}, {"branch": 3, "at": "q = (0, 1/9, 0)", "equivalent_wavevectors": 2, "frequency_cm-1": 28, "speed_km_per_s": 3.8, "lifetime_ps": 18, "percent_of_heat": 3.9}, {"branch": 2, "at": "q = (1/3, 1/9, 1/9)", "equivalent_wavevectors": 8, "frequency_cm-1": 31, "speed_km_per_s": 2.1, "lifetime_ps": 13, "percent_of_heat": 3.2}, {"branch": 5, "at": "q = (1/3, 0, 1/9)", "equivalent_wavevectors": 4, "frequency_cm-1": 48, "speed_km_per_s": 3.0, "lifetime_ps": 8.0, "percent_of_heat": 2.3}, {"branch": 2, "at": "q = (0, 1/9, 0)", "equivalent_wavevectors": 2, "frequency_cm-1": 17, "speed_km_per_s": 2.4, "lifetime_ps": 22, "percent_of_heat": 1.9}, {"branch": 3, "at": "q = (0, 1/9, 1/9)", "equivalent_wavevectors": 4, "frequency_cm-1": 40, "speed_km_per_s": 3.3, "lifetime_ps": 6.3, "percent_of_heat": 1.9}, {"branch": 5, "at": "q = (1/3, 1/9, 1/9)", "equivalent_wavevectors": 8, "frequency_cm-1": 53, "speed_km_per_s": 2.8, "lifetime_ps": 4.3, "percent_of_heat": 1.8}], "heat_capacity_weighted_anharmonic_linewidth_percent_of_frequency": 3.0, "cubic_forces_at_classical_thermal_displacements_percent_of_harmonic": 17, "four_phonon_percent_of_heat_carrying_phonons_scattering": 16, "tunnelling_percent_of_conductivity": 24}, "ground_state": {"method": "r²SCAN", "program": "dft", "energy_above_hull_meV_per_atom": 37, "magnetic_order": "none"}, "notes_on_the_results": {"notes": ["The conductivity would be 16% higher without four-phonon scattering, and unchanged in the relaxation-time approximation.", "Our own correction for the longest sound waves, which phono3py's mesh samples poorly, gives 10% of the conductivity.", "Tunnelling isn't calculated again for the mean values without four-phonon scattering, with one isotope of each element and in grains, but is held at 0.33 W/(m K).", "By the fitted force constants, the lowest optical mode at Γ is 46 cm⁻¹, moving the atoms mostly along b, with 92% of its kinetic energy on Ba; and the lowest mode of the waves that double the cell, at q = (1/2, 0, 0), is 25 cm⁻¹, moving the atoms mostly along b, with 45% of its kinetic energy on Ga (23% on Ga2 and 22% on Ga1), 36% on Ba and 19% on O. Under 40 cm⁻¹ the fit can be off by tens of cm⁻¹, and can hide a weak instability.", "A separate calculation of its harmonic spectrum, by frozen waves, found no imaginary mode at its own wavevectors.", "The remaining notes are on the crystal's structure and ground state.", "The crystal lies 37 meV per atom above another structure of this formula, one built by analogy with a form of BaFe₄O₇, in space group P6_3/m."]}, "run_times": {"this_property": ["Drawing of randomly displaced supercells: 2 s on 4 vCPUs (AMD EPYC).", "r²SCAN single point, 72 runs: from 8 s (96 atoms, 2 k-points) to 33 s (120 atoms, 2×2×2 k-mesh) on 16 vCPUs, summing to 19 min.", "r²SCAN single point, 2 runs (72 atoms, 3 k-points): 18 to 24 s each on 4 vCPUs (AMD EPYC).", "r²SCAN DFPT permittivity and Born charges with their ground state (24 atoms, 32 k-points, further k-points of its own for the field's response): 42 s on 16 vCPUs (AMD EPYC).", "phono3py and FourPhonon, phonon Boltzmann transport with three-phonon scattering and randomly sampled four-phonon processes, after a fit of force constants to given forces (24 atoms, 243 three-phonon q-points): 6.8 min on 16 vCPUs (Intel Xeon).", "Together these used 7.2 vCPU-hours."]}}